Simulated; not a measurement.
{"formula": "CuPtPS2", "space_group": "Cmc2_1", "property": "band gap", "method": {"name": "HSE06, without phonons or spin–orbit coupling, but for the values that name the coupling", "program": "dft", "known_error": "In our tests on nine compounds of Pd, Pt or Ir without moments, none an oxide, fluoride or chloride, HSE06 missed the measured gap by 0.3 eV on average, either way."}, "notes": ["HSE06's band edges were sought on its k-mesh, at points where the ground state's bands lie at or near their edges, and where its own levels pointed to a narrower gap. So a place that symmetry doesn't fix is usually taken from those bands, and is only rough.", "The change that spin–orbit coupling makes to the gap is from HSE06 made self-consistent with it.", "Coordinates of k are in the reciprocal axes of the conventional cell."], "values": {"band_gap_eV": 0.71, "gap_type": "indirect", "valence_top_at": "zone-boundary point k = (0, 1, 0)", "conduction_bottom_at": "near k = (0.35, 0, 0.38)", "least_direct_gap_eV": 1.26, "least_direct_gap_at": "near k = (0, 1, 0.34)", "band_gap_with_spin_orbit_eV": 0.71, "least_direct_gap_with_spin_orbit_eV": 1.3}, "structure": {"cell": {"a": 3.684, "b": 15.705, "c": 5.734}, "sites": [["Cu", "4a", 0, 0.0501, 0], ["Pt", "4a", 0, 0.3177, 0.017], ["P", "4a", 0, 0.2685, 0.4093], ["S", "4a", 0, 0.0846, 0.621], ["S", "4a", 0, 0.3784, 0.628]], "relaxed_in": "r²SCAN", "starting_structure": "a calculated one, made by putting other elements into a structure from the Materials Project or the Crystallography Open Database and relaxing it with the learned potential PET-OMat"}, "ground_state": {"method": "r²SCAN", "program": "dft", "energy_above_hull_meV_per_atom": 0, "band_gap_eV": 0.13, "band_gap_with_spin_orbit_eV": 0.12, "magnetic_order": "none"}, "run_times": {"this_property": ["HSE06 single point with band energies, 2 runs (10 atoms): 17 s (36 k-points, bands at 1 k-point) and 51 s (135 k-points, bands at 11 k-points) on 16 vCPUs (AMD EPYC).", "HSE06 single point (10 atoms, 135 k-points): 64 s on 16 vCPUs (AMD EPYC).", "HSE06+SOC single point with band energies (10 atoms, 36 k-points, bands at 1 k-point): 2.1 min on 16 vCPUs (AMD EPYC).", "Together these used 69 vCPU-minutes."]}}